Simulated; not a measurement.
{"formula": "SiC", "space_group": "R3m", "property": "point defect", "of": {"defect": "As on Si's site", "site": ["Si", "3a", 0, 0, 0.6191]}, "method": {"name": "r²SCAN supercell at one k-point, searched from several starting structures in PBEsol, corrected for its size, and set against HSE06's band edges", "program": "VASP 6.6.1, with our DFT code for the band edges and the permittivity, and pydefect 0.10.1 for the correction", "known_error": "Twenty donors' levels were 0.15 eV from measured ones on average, but the seven deeper than 0.1 eV were 0.4 off and the worst 1.4; formation energies were 0.5 eV off for Schottky and Frenkel pairs, nearly all in halides, and a like calculation of neutral oxygen vacancies was 0.8 eV off."}, "notes": ["The remaining notes are on the crystal's structure and ground state.", "The gap in r²SCAN is typically 20 to 30% too narrow, by our tests."], "caution": "Some of these results are doubtful; see the notes after them.", "values": {"host_band_gap_eV": 2.74, "stable_charges": [1, 0], "transition_levels": [{"charges": "+1/0", "above_valence_band_eV": 2.67, "below_conduction_band_eV": 0.07, "kind": "shallow donor"}], "formation_energy_with_fermi_level_at_valence_band_top_eV": {"+1": 0.12, "0": 2.79}, "formation_energy_with_fermi_level_in_mid_gap_eV": 1.49, "growth_for_these_energies": {"favours_the_defect": "most", "chemical_potentials_from_elements_at_0_K_eV": {"As": 0.0, "Si": -0.6}, "in_equilibrium_with": ["elemental As", "elemental C"]}}, "measured": ["Measured on SiC (4H, P63mc): defect level below the conduction band 67 meV (for As, donor, hexagonal site, Hall effect).", "Measured on SiC (4H, P63mc): defect level below the conduction band 127 meV (for As, donor, cubic site).", "Measured on SiC (4H, P63mc): defect level below the conduction band 66.8 meV (for As, donor, hexagonal site)."], "structure": {"cell": {"a": 3.079, "c": 52.864}, "sites": [["Si", "3a", 0, 0, 0], ["Si", "3a", 0, 0, 0.0953], ["Si", "3a", 0, 0, 0.2381], ["Si", "3a", 0, 0, 0.381], ["Si", "3a", 0, 0, 0.5238], ["Si", "3a", 0, 0, 0.6191], ["Si", "3a", 0, 0, 0.8095], ["C", "3a", 0, 0, 0.0357], ["C", "3a", 0, 0, 0.131], ["C", "3a", 0, 0, 0.2739], ["C", "3a", 0, 0, 0.4168], ["C", "3a", 0, 0, 0.5595], ["C", "3a", 0, 0, 0.6548], ["C", "3a", 0, 0, 0.8453]], "relaxed_in": "r²SCAN", "starting_structure": "a calculated one from the Materials Project"}, "ground_state": {"method": "r²SCAN", "program": "our DFT code", "energy_above_hull_meV_per_atom": 0, "magnetic_order": "none"}, "notes_on_the_results": {"notes": ["Charges from +1 to −1 were calculated, in a supercell of 126 atoms whose images lie 9.2 Å apart. There, at one mean-value k-point, away from Γ, VASP relaxed twelve defect structures with PBEsol, and then, with r²SCAN, the best at each charge that the defect held. A relaxation stops, often at its first step in the second functional, once it is predicted to gain under 4 meV more in the first or 8 meV in the second, and that gain is counted. One that runs out of steps may have up to 50 meV left. The size correction (after Kumagai and Oba) uses a static permittivity of 9.8 to 10.2 by axis. Of three sites it is on the one that is lowest at a charge of +1, by 0.02 and 0.03 eV in PBEsol. Its other charges were started only there, and on another site its levels may differ. Of the seven sites that Si has, only three were calculated.", "Aligned by the mean electrostatic potential, HSE06's valence-band top lies 0.49 eV below r²SCAN's, and its conduction-band bottom 0.02 eV above r²SCAN's, whose gap is 2.22 eV with the supercell's settings. Unless it is said below, a deep level stays put while those edges move, so its depth changes by that edge's shift.", "The level (+1/0) is shallow: no deeper state of its electron was found by a search that began in PBEsol, and a hydrogen-like model with a calculated band mass of 0.5 free-electron masses binds it by roughly 0.069 eV.", "At a charge of +1, it has 4 C at 1.92 Å, where Si had 4 C at 1.89 Å.", "At a charge of −1 the extra electrons spread widely from each of the search's usual starting structures that settled in PBEsol, whose conduction band lies too low. So four distorted starting structures were relaxed again at a k-point where that band lies 0.43 eV higher. None gave a settled structure with those electrons localised in the gap. A DX centre isn't ruled out.", "Only the nearest neighbours are listed, so longer bonds may be left out. HSE06 often makes so wide a gap too narrow, by a few tenths of an eV or, in the widest, by over 2 eV, so levels may lie further from one edge or both than is given, and one just inside the true gap may be missed. The edges' error also passes into the formation energies of charged states, and of those with a shallow or localised carrier."]}, "run_times": {"this_property": ["Our DFT code, r²SCAN single point (14 atoms, 64 k-points): 6 s on 4 vCPUs (AMD EPYC).", "Our DFT code, HSE06 single point with band energies (14 atoms, 64 k-points, bands at 1 k-point): 23 s on 16 vCPUs (AMD EPYC).", "Our DFT code, r²SCAN single point with band energies (14 atoms, 169 k-points, bands at 4 k-points): 10 s on 4 vCPUs (AMD EPYC).", "Our DFT code, r²SCAN DFPT Γ-point phonons, permittivity and Born charges with their ground state (14 atoms, 64 k-points, further k-points of its own for the field's response): 23 s on 16 vCPUs (AMD EPYC).", "pydefect, finite-size charge corrections, 12 runs: 3 to 4 s each on 4 vCPUs (AMD EPYC), summing to 40 s.", "Its runs, timed or not, include those on the perfect crystal, and any on an element, but not those behind its hull of competing phases."]}}